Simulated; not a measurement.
{"material": "amorphous Mg₀.₅Y₀.₅O₀.₉₁N₀.₂₃ on monolayer WS₂", "family": "amorphous insulators on monolayer channels", "design": {"channel": "WS2", "host": "Y", "guest": "Mg", "share": 0.5, "nitrogen": 0.2}, "what": "one cell of amorphous Mg₀.₅Y₀.₅O₀.₉₁N₀.₂₃", "formula": "Mg26Y26N12O47", "method": "Quenched from the melt with the learned potential PET-MAD, which also gave the vibrations, and relaxed with its cell in r²SCAN (our DFT code). The gap with vibrations is from one snapshot, so its difference from the gap at rest is noisy. A gap is at Γ. It passes over one filled level for every 20 anions, and up to as many empty ones that are spread over fewer than ten atoms. The optical permittivity is from r²SCAN in VASP.", "check_against_measurements": {"summary": "This method failed its check, against 20 barriers for holes by photoemission on MoS₂ and WS₂ of one or more layers. A change of insulator was 1.31 eV off (root mean square), where 0.5 was allowed and predicting no change gives 1.28. The values were 1.0 eV off, and the worst, one each of TiO₂ and ZnO, 2.5 eV. Three changes of channel on silica were 0.95 eV off, against 0.57. Six conduction edges by internal photoemission were from 0.4 eV too low to 1.4 eV too high. These figures are from before hydrogen was tethered to the anions in the melt. The channel's gap, which the barrier for electrons subtracts, is unchecked, as are the density, the permittivity and the bonds.", "properties": {}}, "caveats": ["By our own rule, a cell is partly crystallised if its cations' strongest Bragg peak is over half a perfect crystal's. Glassy ones have 0.15 to 0.4 of it, and some lie between.", "The hybrid's gaps of these glasses can miss those of real films by about 2 eV either way. Silica's is 9.9 eV against a measured 8.9 (Afanas'ev and Stesmans, 2000)."], "quench_ps": 14.1, "partly_crystallised": false, "density_g_cm3": 4.159, "optical_permittivity_zz": 3.967, "gap_ev": {"r2scan": 2.685, "hse06": 3.403, "dielectric_dependent_pbe0": 4.137, "dielectric_dependent_pbe0_with_vibrations": 3.823}, "cations": {"Mg": {"anions_around": 4.385, "median_bond_angstrom": 2.058}, "Y": {"anions_around": 5.654, "median_bond_angstrom": 2.297}}, "largest_force_left_ev_angstrom": 0.037, "structure_from_learned_potential": {"lattice_angstrom": [[11.548, 0.0, 0.0], [0.0, 11.548, 0.0], [0.0, 0.0, 11.548]], "sites_fractional": [["Mg", 0.817, 0.5569, 0.7695], ["O", 0.9541, 0.0401, 0.5782], ["Y", 0.911, 0.0937, 0.9662], ["Y", 0.2535, 0.3662, 0.7173], ["Y", 0.9679, 0.7108, 0.0719], ["Mg", 0.6125, 0.7279, 0.8086], ["Mg", 0.0802, 0.4521, 0.199], ["O", 0.477, 0.7246, 0.198], ["O", 0.5495, 0.0323, 0.3398], ["N", 0.281, 0.8839, 0.977], ["O", 0.958, 0.2795, 0.9118], ["Mg", 0.807, 0.0753, 0.6534], ["Y", 0.6176, 0.0488, 0.8168], ["O", 0.8307, 0.0675, 0.2979], ["O", 0.0171, 0.8537, 0.7159], ["N", 0.7322, 0.5563, 0.4404], ["O", 0.0486, 0.5376, 0.0592], ["Y", 0.1264, 0.9797, 0.2474], ["O", 0.0311, 0.8842, 0.3859], ["Mg", 0.4234, 0.6452, 0.3604], ["O", 0.9519, 0.341, 0.1964], ["N", 0.1109, 0.2732, 0.6041], ["Mg", 0.4055, 0.0686, 0.2452], ["Mg", 0.7117, 0.6604, 0.277], ["O", 0.6903, 0.4465, 0.701], ["O", 0.5741, 0.2457, 0.8058], ["O", 0.812, 0.465, 0.9308], ["O", 0.2494, 0.6957, 0.7727], ["O", 0.4254, 0.489, 0.2714], ["O", 0.3711, 0.1953, 0.3603], ["Mg", 0.3623, 0.1213, 0.7281], ["Y", 0.3495, 0.6162, 0.6032], ["Y", 0.3967, 0.6128, 0.867], ["O", 0.4771, 0.3903, 0.0454], ["O", 0.3382, 0.1475, 0.1026], ["Mg", 0.9668, 0.87, 0.5506], ["Mg", 0.1209, 0.9504, 0.9636], ["Y", 0.5835, 0.4351, 0.3684], ["Y", 0.0747, 0.667, 0.715], ["N", 0.6309, 0.0325, 0.6241], ["N", 0.1065, 0.1414, 0.3473], ["O", 0.9555, 0.465, 0.7148], ["Y", 0.6172, 0.8112, 0.0558], ["Mg", 0.8678, 0.3405, 0.0527], ["O", 0.9579, 0.6539, 0.8637], ["O", 0.055, 0.5083, 0.3507], ["Mg", 0.205, 0.4858, 0.0176], ["Mg", 0.5337, 0.8716, 0.2853], ["Mg", 0.0884, 0.0166, 0.694], ["Y", 0.8477, 0.8796, 0.3191], ["O", 0.6575, 0.8729, 0.883], ["Mg", 0.7687, 0.3631, 0.5704], ["N", 0.2646, 0.9989, 0.6225], ["O", 0.3224, 0.5984, 0.044], ["Y", 0.177, 0.2204, 0.9639], ["Mg", 0.5271, 0.3512, 0.665], ["Mg", 0.9945, 0.4765, 0.8961], ["O", 0.5295, 0.9792, 0.1147], ["Mg", 0.4812, 0.5566, 0.1207], ["O", 0.1866, 0.5215, 0.6241], ["O", 0.3931, 0.2374, 0.6078], ["Y", 0.6218, 0.8453, 0.5786], ["Y", 0.5319, 0.1489, 0.4885], ["O", 0.8309, 0.2419, 0.679], ["N", 0.4731, 0.7499, 0.7062], ["O", 0.9612, 0.896, 0.9909], ["O", 0.1926, 0.3469, 0.1306], ["N", 0.7439, 0.2111, 0.0342], ["O", 0.4367, 0.0188, 0.8397], ["N", 0.2716, 0.7038, 0.4396], ["O", 0.3174, 0.2327, 0.848], ["O", 0.6896, 0.827, 0.2347], ["Y", 0.746, 0.3103, 0.8341], ["Y", 0.2342, 0.1692, 0.4956], ["O", 0.1163, 0.7793, 0.1839], ["Y", 0.8532, 0.8285, 0.8387], ["Y", 0.8614, 0.4774, 0.3106], ["Y", 0.042, 0.4415, 0.536], ["O", 0.8917, 0.684, 0.2602], ["O", 0.0894, 0.0812, 0.8536], ["Y", 0.2972, 0.7722, 0.1274], ["Y", 0.6694, 0.1074, 0.1999], ["O", 0.5766, 0.2659, 0.2483], ["O", 0.819, 0.0297, 0.8175], ["O", 0.8874, 0.3465, 0.451], ["O", 0.0754, 0.094, 0.091], ["O", 0.786, 0.7257, 0.0175], ["O", 0.6161, 0.3119, 0.514], ["O", 0.995, 0.6797, 0.5375], ["Mg", 0.6303, 0.3458, 0.1085], ["Mg", 0.8266, 0.6747, 0.5334], ["O", 0.8015, 0.84, 0.4909], ["N", 0.7417, 0.7008, 0.6932], ["Y", 0.3278, 0.8786, 0.4646], ["N", 0.418, 0.4626, 0.7576], ["Mg", 0.7188, 0.5714, 0.0219], ["O", 0.3097, 0.9306, 0.2779], ["Mg", 0.989, 0.2804, 0.7348], ["Mg", 0.4519, 0.3303, 0.8902], ["Y", 0.0906, 0.6964, 0.3684], ["Mg", 0.6272, 0.5747, 0.5996], ["N", 0.688, 0.5024, 0.1843], ["O", 0.4894, 0.5461, 0.4984], ["O", 0.1569, 0.4063, 0.8799], ["O", 0.5657, 0.6431, 0.9613], ["Mg", 0.3947, 0.0188, 0.005], ["Y", 0.9423, 0.1623, 0.4342], ["O", 0.5011, 0.8057, 0.4371], ["Y", 0.3306, 0.8711, 0.7761], ["Mg", 0.0763, 0.2257, 0.2025], ["Y", 0.3756, 0.3127, 0.2016]]}, "structure_after_r2scan": {"lattice_angstrom": [[11.77, 0.153, -0.279], [0.153, 11.559, 0.004], [-0.279, 0.004, 11.347]], "sites_fractional": [["Mg", 0.8186, 0.5604, 0.7751], ["O", 0.9507, 0.0386, 0.5818], ["Y", 0.9155, 0.0954, 0.9725], ["Y", 0.251, 0.3611, 0.7227], ["Y", 0.9693, 0.7096, 0.0739], ["Mg", 0.6046, 0.7271, 0.8051], ["Mg", 0.0819, 0.4558, 0.2063], ["O", 0.474, 0.7299, 0.1901], ["O", 0.5417, 0.034, 0.3344], ["N", 0.2697, 0.8906, 0.9647], ["O", 0.9499, 0.2829, 0.9172], ["Mg", 0.8046, 0.0717, 0.6547], ["Y", 0.6177, 0.0518, 0.8195], ["O", 0.8231, 0.0651, 0.2986], ["O", 0.0627, 0.8651, 0.7296], ["N", 0.7359, 0.5635, 0.4438], ["O", 0.0522, 0.5379, 0.0609], ["Y", 0.1151, 0.9743, 0.2353], ["O", 0.0278, 0.8834, 0.3852], ["Mg", 0.4273, 0.6481, 0.3615], ["O", 0.9571, 0.3469, 0.202], ["N", 0.1085, 0.2585, 0.6103], ["Mg", 0.3941, 0.0695, 0.2416], ["Mg", 0.7169, 0.661, 0.2797], ["O", 0.6925, 0.4494, 0.7021], ["O", 0.5771, 0.247, 0.8043], ["O", 0.8143, 0.4697, 0.9344], ["O", 0.2555, 0.6879, 0.77], ["O", 0.4333, 0.4938, 0.27], ["O", 0.3675, 0.1994, 0.354], ["Mg", 0.3683, 0.119, 0.722], ["Y", 0.3479, 0.6064, 0.6019], ["Y", 0.399, 0.6049, 0.8687], ["O", 0.4774, 0.394, 0.042], ["O", 0.3401, 0.1522, 0.0944], ["Mg", 0.9767, 0.871, 0.5597], ["Mg", 0.1042, 0.9245, 0.9003], ["Y", 0.5919, 0.4386, 0.3688], ["Y", 0.079, 0.6634, 0.7239], ["N", 0.6291, 0.0345, 0.6233], ["N", 0.1029, 0.1312, 0.3504], ["O", 0.9555, 0.4765, 0.7168], ["Y", 0.6117, 0.811, 0.0551], ["Mg", 0.8657, 0.3403, 0.0592], ["O", 0.9578, 0.6644, 0.8674], ["O", 0.0534, 0.5072, 0.3629], ["Mg", 0.2054, 0.4851, 0.0225], ["Mg", 0.5335, 0.8729, 0.2816], ["Mg", 0.1019, 0.0356, 0.6765], ["Y", 0.8454, 0.8787, 0.3253], ["O", 0.652, 0.871, 0.8808], ["Mg", 0.7693, 0.3591, 0.575], ["N", 0.2698, 0.0038, 0.61], ["O", 0.3203, 0.5988, 0.0414], ["Y", 0.1846, 0.2114, 0.9712], ["Mg", 0.5257, 0.3569, 0.6614], ["Mg", 0.9941, 0.4634, 0.8995], ["O", 0.5293, 0.98, 0.1039], ["Mg", 0.4824, 0.5606, 0.1202], ["O", 0.1825, 0.5158, 0.622], ["O", 0.395, 0.2386, 0.604], ["Y", 0.6232, 0.8493, 0.5764], ["Y", 0.5299, 0.1539, 0.4844], ["O", 0.8333, 0.2373, 0.6847], ["N", 0.4669, 0.7469, 0.6979], ["O", 0.9656, 0.8984, 0.9934], ["O", 0.1966, 0.3499, 0.142], ["N", 0.7422, 0.2146, 0.0379], ["O", 0.4414, 0.0099, 0.8321], ["N", 0.274, 0.7037, 0.4363], ["O", 0.3195, 0.2224, 0.8486], ["O", 0.6869, 0.8255, 0.238], ["Y", 0.7476, 0.312, 0.8358], ["Y", 0.2362, 0.1723, 0.489], ["O", 0.1185, 0.7719, 0.1868], ["Y", 0.8359, 0.8273, 0.8512], ["Y", 0.8644, 0.4789, 0.3151], ["Y", 0.0343, 0.431, 0.5485], ["O", 0.8931, 0.6832, 0.2633], ["O", 0.0751, 0.0965, 0.8404], ["Y", 0.2914, 0.7763, 0.12], ["Y", 0.662, 0.1065, 0.1965], ["O", 0.5772, 0.2689, 0.2493], ["O", 0.8146, 0.0242, 0.8228], ["O", 0.8818, 0.3427, 0.4529], ["O", 0.072, 0.11, 0.0937], ["O", 0.7848, 0.7293, 0.0202], ["O", 0.6174, 0.312, 0.5148], ["O", 0.9954, 0.6941, 0.548], ["Mg", 0.6312, 0.3488, 0.109], ["Mg", 0.8293, 0.6804, 0.5425], ["O", 0.8028, 0.8459, 0.5002], ["N", 0.7383, 0.7047, 0.6978], ["Y", 0.3297, 0.8773, 0.458], ["N", 0.4132, 0.4556, 0.7577], ["Mg", 0.7203, 0.574, 0.024], ["O", 0.3011, 0.933, 0.2683], ["Mg", 0.9944, 0.2442, 0.7482], ["Mg", 0.4533, 0.3227, 0.8881], ["Y", 0.09, 0.6956, 0.3752], ["Mg", 0.6331, 0.5793, 0.5971], ["N", 0.6916, 0.5031, 0.1852], ["O", 0.4938, 0.5429, 0.5016], ["O", 0.1571, 0.3975, 0.8854], ["O", 0.5672, 0.6426, 0.9607], ["Mg", 0.3908, 0.0187, 0.9944], ["Y", 0.9425, 0.1583, 0.4324], ["O", 0.501, 0.8054, 0.4317], ["Y", 0.3273, 0.8675, 0.766], ["Mg", 0.083, 0.2318, 0.2106], ["Y", 0.3828, 0.3186, 0.2004]]}, "run_times": ["r²SCAN and HSE06 on the channel in our DFT code, 2 runs (3 to 12 atoms): 22 to 28 s each on 16 vCPUs (AMD EPYC, Intel Xeon).", "melt, quench and vibrations of the glass with PET-MAD, 6 runs (111 atoms): 2,197 to 2,276 s each on 4 vCPUs (AMD EPYC).", "r²SCAN relaxation of the glass in our DFT code, 6 runs (111 atoms): 124 to 615 s each on 16 vCPUs (AMD EPYC, Intel Xeon).", "levels of the glass in our DFT code, once with HSE06 and twice with dielectric-dependent PBE0, 6 runs (111 atoms): 266 to 409 s each on 16 vCPUs (AMD EPYC).", "melt and quench of the film with PET-MAD, 16 runs (136 atoms): 1,553 to 2,861 s each on 4 vCPUs (AMD EPYC).", "relaxation of the sheet on the film with PET-MAD and D3, 16 runs (172 atoms): 192 to 574 s each on 4 vCPUs (AMD EPYC, Intel Xeon).", "r²SCAN+rVV10 relaxation of the stack in our DFT code, 16 runs (172 atoms): 74 to 234 s each on 16 vCPUs (AMD EPYC)."]}